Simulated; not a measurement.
{"series": "Crystals in P-62m with 3 Lu, 3 Sn and 1+2 X in the primitive cell: Hall coefficients", "what_changes": "the element X, and at times its site or the structure's type", "about": "These values are gathered from the members' own records, and the series may have further members that aren't given here. A pair of members is compared in the methods that have both. The methods disagree on it if two put it in opposite orders, each by more than any stated margin, and it's otherwise too close to tell if one is within that margin. Signs are counted likewise. A percentage is null where the mean size is within the margin. Agreement between methods doesn't show that they're right.", "quantities": [{"quantity": "the mean weak-field Hall coefficient at 295 K, for equal mean free paths, in 1e-10 m³/C", "methods_and_checks": ["Plane-wave PAW DFT, on perfect crystals at zero pressure, some of which may really be disordered, or stable only at another pressure or temperature. The main method is r²SCAN. Every method takes the main one's 0 K lattice. The transport is semiclassical, and the scattering isn't calculated: all states are assumed to have equal paths. The mean is a third of the Hall tensor's trace, and is negative for electrons. Our Hall coefficients missed their lab check, which was fixed beforehand for equal paths. In 15 nonmagnetic compounds at room temperature, two of them silicides and none an aluminide, the main method's differed from the measured ones by a median 59%, with one sign wrong, and 5 of 14 elements' signs were wrong too. For equal times the compounds' differed by 57%, with no sign wrong. With the phonons' own scattering they differed by 39%, with no sign wrong, in the 14 that gave a value. Most of the measurements are of films or were read off figures, and three doubtful ones were left out. Other studies of three of our worst misses, which we looked for only afterwards, differ from those used by up to tenfold and lie nearer to ours, so these figures may overstate our errors up to twofold."], "members": [{"member": "LuRhSn (P-62m)", "note": "In HSE06 the program warned of a possible lower state, with a gap or unpaired spins, though true metals can get that warning too. None was searched for.", "r²SCAN": 3.08, "PBEsol": 3.16, "LAK": 3.59, "HSE06": 4.13, "r²SCAN with spin–orbit coupling": 3.2}, {"member": "LuPdSn (P-62m)", "note": "In HSE06 the program warned of a possible lower state, with a gap or unpaired spins, though true metals can get that warning too. None was searched for. In r²SCAN its ρλ differs 4-fold between directions, so a polycrystal's Hall coefficient can lie far from this mean.", "r²SCAN": 8.76, "PBEsol": 8.08, "LAK": 9.21, "HSE06": 9.53, "r²SCAN with spin–orbit coupling": 8.67}, {"member": "LuIrSn (P-62m)", "note": "In HSE06 the program warned of a possible lower state, with a gap or unpaired spins, though true metals can get that warning too. None was searched for. For a field along at least one axis, the Hall coefficient's sign depends on the scattering. In r²SCAN its ρλ differs 2.6-fold between directions, so a polycrystal's Hall coefficient can lie far from this mean.", "r²SCAN": 4.32, "PBEsol": 4.5, "LAK": 4.07, "HSE06": 4.29, "r²SCAN with spin–orbit coupling": 3.84}, {"member": "LuPtSn (P-62m)", "note": "In HSE06 the program warned of a possible lower state, with a gap or unpaired spins, though true metals can get that warning too. None was searched for. In r²SCAN its ρλ differs 3.4-fold between directions, so a polycrystal's Hall coefficient can lie far from this mean.", "r²SCAN": 11.7, "PBEsol": 10.6, "LAK": 12.3, "HSE06": 12.4, "r²SCAN with spin–orbit coupling": 12.6}], "agreement": {"margin": 0.05, "all methods": {"on_each_member's_sign": {"agree": 4, "disagree": 0}, "on_each_pair's_order": {"agree": 6, "disagree": 0}}, "PBEsol against r²SCAN": {"on_each_member's_sign": {"agree": 4, "disagree": 0}, "on_each_pair's_order": {"agree": 6, "disagree": 0}, "mean_difference": -0.38, "mean_absolute_difference_as_percent_of_the_mean_size": 7.3, "mean_absolute_difference_in_changes_between_members_as_percent_of_their_mean_size": 15.2}, "LAK against r²SCAN": {"on_each_member's_sign": {"agree": 4, "disagree": 0}, "on_each_pair's_order": {"agree": 6, "disagree": 0}, "mean_difference": 0.328, "mean_absolute_difference_as_percent_of_the_mean_size": 6.5, "mean_absolute_difference_in_changes_between_members_as_percent_of_their_mean_size": 8.6}, "HSE06 against r²SCAN": {"on_each_member's_sign": {"agree": 4, "disagree": 0}, "on_each_pair's_order": {"agree": 6, "disagree": 0}, "mean_difference": 0.623, "mean_absolute_difference_as_percent_of_the_mean_size": 9.2, "mean_absolute_difference_in_changes_between_members_as_percent_of_their_mean_size": 10.9}, "r²SCAN with spin–orbit coupling against r²SCAN": {"on_each_member's_sign": {"agree": 4, "disagree": 0}, "on_each_pair's_order": {"agree": 6, "disagree": 0}, "mean_difference": 0.113, "mean_absolute_difference_as_percent_of_the_mean_size": 5.7, "mean_absolute_difference_in_changes_between_members_as_percent_of_their_mean_size": 14.4}}}, {"quantity": "the mean weak-field Hall coefficient at 295 K, for equal relaxation times, in 1e-10 m³/C", "methods_and_checks": ["Plane-wave PAW DFT, on perfect crystals at zero pressure, some of which may really be disordered, or stable only at another pressure or temperature. The main method is r²SCAN. Every method takes the main one's 0 K lattice. The transport is semiclassical, and the scattering isn't calculated: all states are assumed to have equal times. The mean is a third of the Hall tensor's trace, and is negative for electrons. Our Hall coefficients missed their lab check, which was fixed beforehand for equal paths. In 15 nonmagnetic compounds at room temperature, two of them silicides and none an aluminide, the main method's differed from the measured ones by a median 59%, with one sign wrong, and 5 of 14 elements' signs were wrong too. For equal times the compounds' differed by 57%, with no sign wrong. With the phonons' own scattering they differed by 39%, with no sign wrong, in the 14 that gave a value. Most of the measurements are of films or were read off figures, and three doubtful ones were left out. Other studies of three of our worst misses, which we looked for only afterwards, differ from those used by up to tenfold and lie nearer to ours, so these figures may overstate our errors up to twofold."], "members": [{"member": "LuRhSn (P-62m)", "note": "In HSE06 the program warned of a possible lower state, with a gap or unpaired spins, though true metals can get that warning too. None was searched for.", "r²SCAN": 4.35, "PBEsol": 4.6, "LAK": 4.12, "HSE06": 4.66, "r²SCAN with spin–orbit coupling": 4.47}, {"member": "LuPdSn (P-62m)", "note": "In HSE06 the program warned of a possible lower state, with a gap or unpaired spins, though true metals can get that warning too. None was searched for. In r²SCAN its ρλ differs 4-fold between directions, so a polycrystal's Hall coefficient can lie far from this mean.", "r²SCAN": 11.8, "PBEsol": 10.9, "LAK": 11.8, "HSE06": 12.1, "r²SCAN with spin–orbit coupling": 11.1}, {"member": "LuIrSn (P-62m)", "note": "In HSE06 the program warned of a possible lower state, with a gap or unpaired spins, though true metals can get that warning too. None was searched for. For a field along at least one axis, the Hall coefficient's sign depends on the scattering. In r²SCAN its ρλ differs 2.6-fold between directions, so a polycrystal's Hall coefficient can lie far from this mean.", "r²SCAN": 5.89, "PBEsol": 5.98, "LAK": 5.79, "HSE06": 5.74, "r²SCAN with spin–orbit coupling": 6.41}, {"member": "LuPtSn (P-62m)", "note": "In HSE06 the program warned of a possible lower state, with a gap or unpaired spins, though true metals can get that warning too. None was searched for. In r²SCAN its ρλ differs 3.4-fold between directions, so a polycrystal's Hall coefficient can lie far from this mean.", "r²SCAN": 15.0, "PBEsol": 13.6, "LAK": 15.6, "HSE06": 15.4, "r²SCAN with spin–orbit coupling": 15.6}], "agreement": {"margin": 0.05, "all methods": {"on_each_member's_sign": {"agree": 4, "disagree": 0}, "on_each_pair's_order": {"agree": 6, "disagree": 0}}, "PBEsol against r²SCAN": {"on_each_member's_sign": {"agree": 4, "disagree": 0}, "on_each_pair's_order": {"agree": 6, "disagree": 0}, "mean_difference": -0.49, "mean_absolute_difference_as_percent_of_the_mean_size": 7.1, "mean_absolute_difference_in_changes_between_members_as_percent_of_their_mean_size": 15.7}, "LAK against r²SCAN": {"on_each_member's_sign": {"agree": 4, "disagree": 0}, "on_each_pair's_order": {"agree": 6, "disagree": 0}, "mean_difference": 0.0675, "mean_absolute_difference_as_percent_of_the_mean_size": 2.5, "mean_absolute_difference_in_changes_between_members_as_percent_of_their_mean_size": 6.8}, "HSE06 against r²SCAN": {"on_each_member's_sign": {"agree": 4, "disagree": 0}, "on_each_pair's_order": {"agree": 6, "disagree": 0}, "mean_difference": 0.215, "mean_absolute_difference_as_percent_of_the_mean_size": 3.1, "mean_absolute_difference_in_changes_between_members_as_percent_of_their_mean_size": 4.4}, "r²SCAN with spin–orbit coupling against r²SCAN": {"on_each_member's_sign": {"agree": 4, "disagree": 0}, "on_each_pair's_order": {"agree": 6, "disagree": 0}, "mean_difference": 0.135, "mean_absolute_difference_as_percent_of_the_mean_size": 5.2, "mean_absolute_difference_in_changes_between_members_as_percent_of_their_mean_size": 11.4}}}, {"quantity": "the transverse magnetoresistance at 295 K, in 10 T and for a path of 10 nm, in %", "methods_and_checks": ["Plane-wave PAW DFT, on perfect crystals at zero pressure, some of which may really be disordered, or stable only at another pressure or temperature. The main method is r²SCAN. Every method takes the main one's 0 K lattice. The transport is semiclassical, and the scattering isn't calculated: all states are assumed to have equal paths. It's a mean over three axes at right angles, and has no lab check."], "members": [{"member": "LuRhSn (P-62m)", "note": "In HSE06 the program warned of a possible lower state, with a gap or unpaired spins, though true metals can get that warning too. None was searched for.", "r²SCAN": 1.1, "PBEsol": 1.3, "LAK": 1.0, "HSE06": 0.97, "r²SCAN with spin–orbit coupling": 1.0}, {"member": "LuPdSn (P-62m)", "note": "In HSE06 the program warned of a possible lower state, with a gap or unpaired spins, though true metals can get that warning too. None was searched for.", "r²SCAN": 1.3, "PBEsol": 1.2, "LAK": 1.3, "HSE06": 1.3, "r²SCAN with spin–orbit coupling": 0.95}, {"member": "LuIrSn (P-62m)", "note": "In HSE06 the program warned of a possible lower state, with a gap or unpaired spins, though true metals can get that warning too. None was searched for.", "r²SCAN": 1.5, "PBEsol": 1.5, "LAK": 1.6, "HSE06": 1.5, "r²SCAN with spin–orbit coupling": 1.5}, {"member": "LuPtSn (P-62m)", "note": "In HSE06 the program warned of a possible lower state, with a gap or unpaired spins, though true metals can get that warning too. None was searched for.", "r²SCAN": 0.33, "PBEsol": 0.41, "LAK": 0.3, "HSE06": 0.32, "r²SCAN with spin–orbit coupling": 0.43}], "agreement": {"margin": 0.01, "all methods": {"on_each_member's_sign": {"agree": 4, "disagree": 0}, "on_each_pair's_order": {"agree": 5, "disagree": 1}}, "PBEsol against r²SCAN": {"on_each_member's_sign": {"agree": 4, "disagree": 0}, "on_each_pair's_order": {"agree": 5, "disagree": 1}, "mean_difference": 0.045, "mean_absolute_difference_as_percent_of_the_mean_size": 9.0, "mean_absolute_difference_in_changes_between_members_as_percent_of_their_mean_size": 26.4}, "LAK against r²SCAN": {"on_each_member's_sign": {"agree": 4, "disagree": 0}, "on_each_pair's_order": {"agree": 6, "disagree": 0}, "mean_difference": -0.0075, "mean_absolute_difference_as_percent_of_the_mean_size": 5.4, "mean_absolute_difference_in_changes_between_members_as_percent_of_their_mean_size": 17.0}, "HSE06 against r²SCAN": {"on_each_member's_sign": {"agree": 4, "disagree": 0}, "on_each_pair's_order": {"agree": 6, "disagree": 0}, "mean_difference": -0.035, "mean_absolute_difference_as_percent_of_the_mean_size": 3.3, "mean_absolute_difference_in_changes_between_members_as_percent_of_their_mean_size": 10.8}, "r²SCAN with spin–orbit coupling against r²SCAN": {"on_each_member's_sign": {"agree": 4, "disagree": 0}, "on_each_pair's_order": {"agree": 5, "disagree": 1}, "mean_difference": -0.0875, "mean_absolute_difference_as_percent_of_the_mean_size": 13.0, "mean_absolute_difference_in_changes_between_members_as_percent_of_their_mean_size": 39.1}}}]}